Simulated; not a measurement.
{"formula": "CsSnI3", "space_group": "Pnma", "property": "relaxed structure and ground state", "method": {"name": "LAK", "program": "VASP 6.6.1", "in_general": "The crystal is relaxed with density functional theory in VASP, a plane-wave PAW code, using LAK, a meta-GGA functional, with spin. DFT starts from a learned potential's guess (PET-MAD or PET-OMat) where that lies near the starting structure, and from the starting structure too where the guess goes far. A few collinear magnetic orders are tried wherever a moment survives, and the relaxation keeps the starting symmetry unless such an order lowers it. All this is at 0 K, for perfectly ordered crystals, without zero-point energy, spin–orbit coupling, a Hubbard U or long-range dispersion forces. VASP gives the energies, forces and stresses, and our own optimiser moves the atoms and the cell, with the stress corrected for the finite cutoff.", "caveats": ["Spin–orbit coupling, which is left out, may narrow this gap. In our tests on 207 iodides, pooled over methods from PBE and r²SCAN to hybrids and G₀W₀, it took 0.2 eV off the gap in the median, and up to 0.5.", "Two forms have this group. This is the yellow one, and the black perovskite is calculated apart."]}, "caution": "Some of these results are doubtful; see the notes after them.", "structure": {"cell": {"a": 10.588, "b": 4.891, "c": 18.117}, "sites": [["Cs", "4c", 0.0885, 0.25, 0.1653], ["Sn", "4c", 0.3467, 0.25, 0.9319], ["I", "4c", 0.203, 0.25, 0.7906], ["I", "4c", 0.3317, 0.25, 0.498], ["I", "4c", 0.4707, 0.25, 0.1255]], "relaxed_in": "LAK", "starting_structure": "a measured one from the Crystallography Open Database", "before_relaxation": {"space_group": "Pnma", "cell": {"a": 10.349, "b": 4.763, "c": 17.684}, "sites": [["Cs", "4c", 0.0862, 0.25, 0.1696], ["Sn", "4c", 0.343, 0.25, 0.937], ["I", "4c", 0.204, 0.25, 0.7913], ["I", "4c", 0.3334, 0.25, 0.4993], ["I", "4c", 0.4694, 0.25, 0.1182]]}}, "values": {"volume_Å3_per_atom": 46.91, "density_g_per_cm3": 4.48, "formation_energy_eV_per_atom": -1.034, "band_gap_eV": 2.49, "least_direct_gap_eV": 2.55, "magnetic_order": "none"}, "measured": ["Measured at 300 K: a = 10.349 Å, b = 4.763 Å and c = 17.684 Å (Chung et al., Journal of the American Chemical Society, 2012; COD 4117956). The relaxed volume is 7.6% larger. In the measured cell, the relaxed fractional coordinates put every atom within 0.13 Å of its measured place."], "notes_on_the_results": {"notes": ["Relaxed CsSnI₃: space group Pnma, 20 atoms in the primitive cell, 46.91 Å³ per atom, 4.48 g/cm³", "Neighbours: Cs has 9 I at 3.98 to 4.11 Å. Sn has 6 I (5 at 2.98 to 3.31 and 1 at 3.75 Å). I1 has 1 Sn at 2.98 Å and 4 Cs (2 at 4.00 and 2 at 4.02 Å). I2 has 2 Sn at 3.31 Å (95° apart) and 3 Cs (2 at 3.98 and 1 at 4.02 Å). I3 has 3 Sn (2 at 3.29 and 1 at 3.75 Å, the nearest two 96° apart) and 2 Cs at 3.99 and 4.11 Å.", "Formation energy: −1.034 eV per atom, from bcc Cs (space group Im-3m), grey Sn (space group Fd-3m) and solid I₂ (space group Cmce).", "Magnetism: no moments survive from a start with parallel spins.", "Band gap (LAK): 2.49 eV, indirect, from a point near k = (0, 0.3, 0) to Γ. The least direct gap is 2.55 eV, at a point near k = (0.33, 0, 0). Spin–orbit coupling, which is left out, may narrow this gap. In our tests on 207 iodides, pooled over methods from PBE and r²SCAN to hybrids and G₀W₀, it took 0.2 eV off the gap in the median, and up to 0.5. Here k is in the reciprocal axes of the conventional cell.", "With the PAW file Sn_sv_GW, LAK's forces can be rough on this run's grid, so the atoms' positions and the cell may be slightly off, and with them the gap and its edges' k-points."], "on_the_method": {"caveats": ["With the PAW file Sn_sv_GW, LAK's forces can be rough on this run's grid, so the atoms' positions and the cell may be slightly off, and with them the gap and its edges' k-points."]}}, "run_times": {"this_calculation": ["VASP, LAK single point (20 atoms, 6 k-points, spin-polarised, light settings): 21 min on 4 vCPUs (AMD EPYC).", "The learned potential PET-OMat, finite-difference Hessian to precondition DFT's relaxation, 2 runs (20 atoms): 12 to 18 s each on 4 vCPUs.", "VASP, LAK relaxation, 2 runs (20 atoms): 33 min (30 k-points, 8 steps) and 55 min (6 k-points, 16 steps) on 16 vCPUs (AMD EPYC).", "VASP, LAK single point with band energies (20 atoms, 12 k-points, bands at 62 k-points): 35 min on 16 vCPUs (AMD EPYC).", "Together these used 34 vCPU-hours."]}}